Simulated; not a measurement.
{"material": "amorphous SiO₂/largely crystalline HfO₂ with an oxide layer of 75% Ga and 25% Sc", "family": "dipole layers between amorphous silica and largely crystalline hafnia", "design": {"dopant": "Sc", "codopant": "Ga", "share": 75}, "added_cations_1e14_per_cm2": {"Ga": 5.44, "Sc": 1.81}, "method": "Learned potentials made this structure. NEP89 quenched the two films, and PET-MAD relaxed them, and then, with every mass set to 25 u, melted the middle of the stack at 5000 K, held it at 3200 K for 4.5 ps, cooled it to 1400 K in 9 ps and then to 100 K, and relaxed it. r²SCAN at 500 eV (PAW, Γ point, dipole correction) then relaxed it for up to 12 steps, towards 0.12 eV/Å. Atoms tagged 0 stayed where the potentials put them, and those tagged 2 moved as one body. The undoped stacks' and crystalline oxides' values were calculated beforehand in the DFT code, with the same PAW files. A threshold shift is the vacuum step of a blank, which is the same stack with a layer of HfO₂, less this stack's.", "check_against_measurements": "This method missed its check: for six elements, differences between mean shifts were 0.32 V off, where 0.25 was allowed and predicting no change gives 0.44. That supports a large change's direction, and not its size. The other quantities are unchecked. No measured shift was compared for Ga. Measured with Sc alone, in other stacks: −0.05 V for a whole film of its oxide, with fixed charge taken out (Adachi et al., ECS Transactions 11(4), 157, 2007).", "limits": "There is no silicon channel, gate metal or fixed charge, and the layer was put at the interface by hand. The potentials have no explicit long-range electrostatics. PET-MAD's energies favour large dipoles more than r²SCAN's do, so it probably exaggerates differences between layers. The slab's free faces can set its gap. The melt's height is fixed by an assumed volume for each oxide, which the added thickness mostly repeats.", "note": "This is one small glass. Its step scatters from glass to glass by 0.6 to 1.2 V, depending on the layer, so only the mean of many is a prediction. A state's shares are as the DFT code divides it among the atoms, and another division would give other shares.", "zero_of_the_shifts": "The blank only adds HfO₂ to HfO₂, which should shift nothing, yet its vacuum step lies 0.26 ± 0.05 V from that of the stack with no layer, for an unknown cause. So the zero of these shifts is unsure by about that much, and those from the blank were mostly more negative than the measured ones.", "threshold_shift_of_all_cells_V": {"mean": 0.043, "standard_error": 0.068, "cells": 127, "mean_from_the_stack_with_no_layer": 0.308}, "r2SCAN": {"vacuum_step_hafnia_less_silica_eV": -0.928, "slab_gap_eV": 4.199, "highest_filled_state_shares": {"O": 0.95, "Si": 0.0, "Hf": 0.05, "Ga": 0.0, "Sc": 0.0}, "lowest_empty_state_shares": {"O": 0.57, "Si": 0.02, "Hf": 0.26, "Ga": 0.14, "Sc": 0.02}, "threshold_shift_V": -0.04, "largest_force_left_eV_per_angstrom": 0.095, "dopants": {"Ga": {"effective_coordination_number": 4.12, "oxygen_bond_angstrom": 1.868, "share_of_its_oxygens_on_Si": 0.43, "share_of_its_oxygens_on_Hf": 0.67}, "Sc": {"effective_coordination_number": 4.82, "oxygen_bond_angstrom": 2.079, "share_of_its_oxygens_on_Si": 0.27, "share_of_its_oxygens_on_Hf": 0.64}}, "Si_O_Si_bridges": 41, "oxygens_on_one_Si": 14, "O_O_bonds": 0}, "structure_from_the_learned_potentials": {"cell_angstrom": [10.5, 10.5, 29.0], "elements": "O O O Si O O Si O O Si Si Si O O Si Si O Si O Si O Si Si Si O O Si O Si O O O Si Si O O Si O O Si O O Si O O O O O O O O O O Si O Si Si O O Si O O O O O O O O Si O O O O Hf Hf O O O O O O O O Hf Hf O O Hf O O O Hf O O O O Hf Hf O O O O Hf O Hf O O O Hf O Hf Hf O O O O O Hf Hf Hf O O O Hf Hf O O Hf O Hf O O O Hf O Hf O O O O Hf O Hf O O O O O O O Ga O Ga O Sc O Ga O Sc O Ga Ga O Ga", "tags": "01101111001111000100001000001101110101111011110100001100111001111000101021211221222121121211111111222211122221221211122112212211122222112112221111111111111111111111", "positions_angstrom": [[9.99, 1.163, 5.505], [8.447, 9.998, 10.772], [2.947, 3.754, 14.628], [6.334, 0.602, 7.295], [10.195, 8.407, 9.506], [7.628, 5.329, 12.767], [6.703, 2.947, 11.346], [2.994, 9.466, 12.815], [8.33, 4.993, 7.998], [7.31, 4.896, 9.262], [10.407, 1.765, 9.41], [3.839, 7.382, 9.443], [10.444, 9.308, 12.153], [0.805, 2.828, 10.218], [10.016, 8.405, 7.886], [2.273, 7.023, 7.115], [2.165, 5.665, 6.217], [7.987, 6.462, 11.688], [5.89, 4.426, 8.581], [10.462, 2.546, 6.294], [2.137, 4.033, 8.286], [7.879, 7.685, 6.072], [4.241, 5.015, 11.396], [8.198, 4.75, 6.381], [9.816, 9.944, 7.385], [5.176, 10.099, 6.743], [4.969, 8.501, 6.965], [7.59, 0.715, 6.277], [8.703, 7.211, 16.474], [7.36, 6.25, 10.187], [8.616, 7.689, 7.509], [5.356, 3.826, 11.509], [0.528, 5.973, 11.515], [10.037, 9.603, 10.601], [2.608, 6.528, 8.64], [7.686, 3.794, 10.38], [9.007, 10.452, 6.06], [0.599, 4.639, 12.414], [2.912, 4.254, 10.868], [7.657, 0.665, 9.968], [0.405, 0.319, 9.96], [3.49, 7.952, 6.521], [4.407, 6.528, 14.223], [1.662, 6.992, 11.993], [6.474, 1.465, 10.727], [5.322, 9.094, 11.578], [8.546, 9.016, 5.308], [9.576, 6.664, 11.63], [6.987, 0.029, 8.66], [0.841, 7.789, 7.164], [8.214, 6.169, 5.538], [1.482, 3.083, 5.934], [4.539, 6.263, 10.383], [6.183, 8.692, 12.871], [6.249, 7.796, 6.227], [5.566, 3.624, 7.182], [1.664, 4.142, 9.811], [7.492, 7.869, 12.356], [8.81, 1.732, 9.621], [2.477, 4.132, 6.702], [10.492, 2.224, 7.877], [7.517, 2.547, 12.724], [3.714, 0.695, 11.188], [3.142, 8.618, 10.251], [4.162, 5.694, 12.86], [5.664, 2.043, 7.495], [4.088, 3.887, 6.554], [4.992, 8.235, 8.554], [3.794, 9.607, 11.352], [6.736, 4.058, 6.134], [0.702, 5.433, 9.995], [9.41, 3.754, 5.951], [3.452, 0.395, 21.678], [0.642, 9.209, 18.219], [2.039, 5.652, 22.163], [1.692, 1.633, 13.241], [5.012, 3.2, 19.508], [8.66, 2.153, 23.643], [8.662, 9.149, 23.644], [3.05, 6.705, 15.092], [0.924, 0.402, 21.878], [6.175, 3.903, 21.878], [0.602, 9.153, 23.69], [6.68, 4.69, 16.34], [9.956, 0.401, 23.27], [10.183, 4.335, 18.428], [2.12, 7.862, 17.579], [2.04, 9.151, 22.163], [10.141, 7.652, 17.104], [8.661, 5.653, 23.645], [1.698, 0.448, 18.102], [8.661, 3.77, 19.54], [7.4, 1.945, 19.812], [2.293, 2.218, 20.01], [7.523, 5.566, 20.038], [3.855, 5.605, 18.128], [3.219, 7.245, 19.237], [3.192, 0.438, 19.509], [8.703, 7.396, 21.686], [3.41, 9.149, 23.636], [8.704, 0.397, 21.687], [0.601, 2.152, 23.691], [3.331, 4.68, 16.31], [5.096, 7.731, 19.254], [1.249, 3.428, 13.779], [6.176, 0.404, 21.878], [3.45, 3.899, 21.68], [0.922, 3.902, 21.875], [4.703, 7.402, 23.265], [2.253, 5.693, 20.095], [7.292, 9.153, 22.171], [2.038, 2.153, 22.162], [1.19, 5.317, 16.1], [5.849, 2.152, 23.691], [4.87, 1.335, 13.951], [7.48, 3.726, 17.91], [9.894, 2.028, 19.684], [4.703, 0.401, 23.263], [9.956, 3.901, 23.269], [6.746, 1.349, 14.417], [10.214, 9.332, 19.878], [0.925, 7.401, 21.877], [6.176, 7.403, 21.88], [3.301, 4.037, 19.461], [4.703, 3.901, 23.264], [5.85, 5.651, 23.692], [7.426, 9.273, 20.008], [5.989, 2.152, 18.182], [6.92, 9.946, 13.58], [7.29, 2.153, 22.17], [3.408, 2.15, 23.633], [3.41, 5.653, 23.634], [0.603, 5.65, 23.689], [9.955, 7.401, 23.269], [10.205, 2.434, 16.683], [6.967, 7.421, 19.436], [3.452, 7.397, 21.678], [7.083, 1.231, 16.482], [2.389, 9.101, 19.875], [8.7, 3.9, 21.687], [7.291, 5.652, 22.172], [5.85, 9.154, 23.691], [8.835, 0.258, 19.641], [4.81, 0.563, 18.497], [8.897, 0.622, 14.598], [5.115, 3.474, 16.789], [9.458, 10.41, 17.67], [7.214, 3.423, 14.991], [9.915, 3.722, 14.573], [7.462, 7.201, 17.538], [1.358, 7.19, 15.93], [5.207, 5.64, 15.343], [8.39, 3.98, 13.65], [5.271, 7.852, 13.907], [0.838, 2.358, 18.343], [0.662, 8.357, 14.626], [10.125, 4.369, 16.505], [8.689, 5.574, 16.108], [9.029, 9.285, 13.851], [8.363, 8.06, 15.175], [1.45, 8.481, 12.984], [3.361, 1.057, 12.974], [2.461, 3.427, 17.696], [8.988, 1.11, 16.351]]}, "structure_after_r2SCAN": {"cell_angstrom": [10.5, 10.5, 29.0], "elements": "O O O Si O O Si O O Si Si Si O O Si Si O Si O Si O Si Si Si O O Si O Si O O O Si Si O O Si O O Si O O Si O O O O O O O O O O Si O Si Si O O Si O O O O O O O O Si O O O O Hf Hf O O O O O O O O Hf Hf O O Hf O O O Hf O O O O Hf Hf O O O O Hf O Hf O O O Hf O Hf Hf O O O O O Hf Hf Hf O O O Hf Hf O O Hf O Hf O O O Hf O Hf O O O O Hf O Hf O O O O O O O Ga O Ga O Sc O Ga O Sc O Ga Ga O Ga", "tags": "01101111001111000100001000001101110101111011110100001100111001111000101021211221222121121211111111222211122221221211122112212211122222112112221111111111111111111111", "positions_angstrom": [[9.99, 1.163, 5.505], [8.353, 10.055, 10.792], [2.557, 3.714, 14.69], [6.334, 0.602, 7.295], [10.128, 8.434, 9.516], [7.365, 5.389, 12.754], [6.57, 2.982, 11.314], [2.76, 9.499, 12.763], [8.33, 4.993, 7.998], [7.31, 4.896, 9.262], [10.35, 1.79, 9.413], [3.807, 7.42, 9.446], [10.268, 9.325, 12.167], [0.724, 2.874, 10.21], [10.016, 8.405, 7.886], [2.273, 7.023, 7.115], [2.165, 5.665, 6.217], [7.828, 6.494, 11.688], [5.89, 4.426, 8.581], [10.462, 2.546, 6.294], [2.137, 4.033, 8.286], [7.879, 7.685, 6.072], [4.121, 5.053, 11.404], [8.198, 4.75, 6.381], [9.816, 9.944, 7.385], [5.176, 10.099, 6.743], [4.969, 8.501, 6.965], [7.59, 0.715, 6.277], [8.294, 7.238, 16.458], [7.3, 6.267, 10.152], [8.616, 7.689, 7.509], [5.236, 3.867, 11.448], [0.396, 5.995, 11.5], [9.933, 9.633, 10.608], [2.608, 6.528, 8.64], [7.637, 3.816, 10.42], [9.007, 10.452, 6.06], [0.514, 4.665, 12.396], [2.811, 4.313, 10.836], [7.595, 0.716, 9.962], [0.32, 0.349, 9.99], [3.49, 7.952, 6.521], [4.09, 6.554, 14.219], [1.504, 7.048, 11.963], [6.375, 1.512, 10.661], [5.108, 9.116, 11.554], [8.546, 9.016, 5.308], [9.424, 6.647, 11.684], [6.987, 0.029, 8.66], [0.841, 7.789, 7.164], [8.214, 6.169, 5.538], [1.482, 3.083, 5.934], [4.47, 6.341, 10.458], [5.947, 8.688, 12.85], [6.249, 7.796, 6.227], [5.566, 3.624, 7.182], [1.58, 4.186, 9.784], [7.287, 7.906, 12.32], [8.747, 1.78, 9.593], [2.477, 4.132, 6.702], [10.492, 2.224, 7.877], [7.282, 2.568, 12.736], [3.505, 0.728, 11.142], [3.018, 8.661, 10.155], [3.962, 5.623, 12.902], [5.664, 2.043, 7.495], [4.088, 3.887, 6.554], [4.992, 8.235, 8.554], [3.589, 9.642, 11.31], [6.736, 4.058, 6.134], [0.592, 5.467, 9.969], [9.41, 3.754, 5.951], [2.937, 0.406, 21.664], [0.191, 9.22, 18.228], [1.524, 5.663, 22.149], [1.386, 1.612, 13.168], [4.534, 3.213, 19.484], [8.145, 2.164, 23.629], [8.147, 9.16, 23.63], [2.676, 6.768, 14.984], [0.409, 0.414, 21.864], [5.66, 3.915, 21.864], [0.087, 9.164, 23.676], [6.272, 4.699, 16.351], [9.441, 0.413, 23.256], [9.723, 4.368, 18.42], [1.719, 7.908, 17.564], [1.525, 9.163, 22.149], [9.727, 7.673, 17.1], [8.146, 5.665, 23.631], [1.241, 0.46, 18.086], [8.199, 3.789, 19.528], [6.911, 1.949, 19.803], [1.802, 2.225, 19.997], [7.028, 5.574, 20.017], [3.409, 5.606, 18.158], [2.758, 7.257, 19.246], [2.718, 0.454, 19.495], [8.188, 7.408, 21.672], [2.895, 9.161, 23.622], [8.189, 0.408, 21.673], [0.087, 2.164, 23.677], [2.921, 4.709, 16.332], [4.641, 7.729, 19.243], [0.915, 3.381, 13.767], [5.661, 0.416, 21.864], [2.936, 3.91, 21.666], [0.408, 3.913, 21.861], [4.188, 7.413, 23.251], [1.76, 5.71, 20.08], [6.777, 9.164, 22.157], [1.523, 2.164, 22.148], [0.826, 5.384, 16.145], [5.335, 2.163, 23.677], [4.567, 1.361, 13.893], [7.038, 3.711, 17.904], [9.412, 2.049, 19.662], [4.188, 0.412, 23.249], [9.441, 3.912, 23.255], [6.422, 1.359, 14.388], [9.744, 9.354, 19.879], [0.41, 7.412, 21.863], [5.662, 7.415, 21.866], [2.817, 4.048, 19.465], [4.188, 3.913, 23.25], [5.335, 5.663, 23.678], [6.945, 9.292, 19.994], [5.518, 2.164, 18.177], [6.64, 9.958, 13.566], [6.775, 2.164, 22.156], [2.894, 2.161, 23.619], [2.896, 5.664, 23.621], [0.088, 5.662, 23.676], [9.441, 7.412, 23.255], [9.779, 2.478, 16.651], [6.514, 7.436, 19.42], [2.938, 7.409, 21.664], [6.669, 1.248, 16.452], [1.906, 9.116, 19.864], [8.186, 3.912, 21.673], [6.776, 5.664, 22.158], [5.335, 9.165, 23.677], [8.359, 0.268, 19.636], [4.32, 0.584, 18.467], [8.588, 0.639, 14.601], [4.694, 3.495, 16.779], [9.018, 10.432, 17.67], [6.826, 3.46, 14.982], [9.6, 3.831, 14.545], [7.054, 7.247, 17.527], [1.006, 7.238, 15.921], [4.818, 5.715, 15.419], [8.034, 4.037, 13.698], [5.009, 7.835, 13.856], [0.378, 2.362, 18.326], [0.348, 8.399, 14.611], [9.751, 4.422, 16.5], [8.281, 5.597, 16.103], [8.764, 9.31, 13.836], [8.02, 8.087, 15.142], [1.235, 8.488, 13.009], [3.064, 1.064, 12.915], [2.006, 3.441, 17.688], [8.574, 1.135, 16.353]]}, "run_times": ["melt and quench of 2 cells with the learned potential PET-MAD, 64 runs (164 atoms): 2,055 to 5,384 s each on 4 vCPUs (AMD EPYC, Intel Xeon).", "r²SCAN relaxation, 128 runs (164 atoms): 103 to 858 s each on 16 vCPUs (AMD EPYC, Intel Xeon).", "HSE06 single point, 4 runs (164 atoms): 388 to 704 s each on 16 vCPUs (AMD EPYC, Intel Xeon)."]}